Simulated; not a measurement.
{"formula": "FrTcF8", "space_group": "P4/nmm", "property": "refractive index and optical absorption", "method": {"name": "r²SCAN with spin–orbit coupling, by independent particles, with the shift that would give HSE06's gap without the coupling, and without excitons, local fields or phonons", "program": "dft", "known_error": "In our tests it missed 15 measured gaps of compounds of Tl, Pb or Bi by 0.4 eV on average, mostly too low, and eight refractive indices were 4% too high."}, "notes": ["Each transition is smeared by 0.1 eV, which limits how well an onset is placed.", "The onsets share the error of HSE06's gap. We have no test on such crystals, and in our tests on other compounds of early transition metals HSE06 was usually wider than the measured gap, mostly an edge of absorption, by 0.4 to 1.0 eV.", "The remaining notes are on the crystal's structure and ground state.", "Nearly all the compounds of Fr from which the hull is built are copies of like elements' compounds, so a missing competing phase is likelier than usual.", "The gap of a halide in r²SCAN is typically 25 to 35% too narrow, by our tests."], "caution": "Some of these results are doubtful; see the notes after them.", "structure": {"origin_choice": 2, "cell": {"a": 8.024, "c": 5.091}, "sites": [["Fr", "2a", 0.75, 0.25, 0], ["Tc", "2c", 0.25, 0.25, 0.3813], ["F", "8i", 0.25, 0.0506, 0.5789], ["F", "8j", 0.1095, 0.1095, 0.177]], "relaxed_in": "r²SCAN", "starting_structure": "a guess, made by putting other elements into another crystal's structure, with its cell estimated from like compounds, by learned potentials and a fit to DFT's volumes"}, "values": {"refractive_index_at_long_wavelengths": 1.78, "electronic_permittivity": 3.16, "refractive_index_at_589_nm": 1.84, "refractive_index_at_589_nm_by_polarisation": {"across c": 1.85, "along c": 1.82}, "birefringence_at_long_wavelengths": 0.035, "birefringence_at_589_nm": 0.024, "abbe_number": null, "onset_of_direct_absorption_at_1_per_μm_eV": 2.96, "onset_above_band_gap_eV": 0.36, "onset_of_direct_absorption_at_10_per_μm_eV": 3.67, "direct_absorption_at_589_nm_per_μm": 0, "efficiency_of_an_ideal_solar_cell_0.5_μm_thick_by_direct_absorption_percent": 5.5}, "ground_state": {"method": "r²SCAN", "program": "dft", "energy_above_hull_meV_per_atom": 0, "magnetic_order": "none"}, "notes_on_the_results": {"notes": ["Every transition is moved up by 1.37 eV, which without the coupling would make the least direct gap 2.62 eV, as in HSE06. The coupling narrows r²SCAN's least direct gap by 0.01 eV, to 1.24 eV, which the shift makes 2.61 eV. It narrows r²SCAN's band gap by 0.02 eV, and the same change turns the 2.61 eV in HSE06 into 2.59 eV.", "Direct absorption that is under 1 per μm, but can still matter in a thick piece, begins at the least direct gap of 2.61 eV.", "The polarisations' onsets lie close together: their spread, from where one reaches 1 per μm to where all do, is 0.07 eV.", "Up to 10 eV, the mean ε₂, smoothed by 0.1 eV, has 6 peaks, of which the lowest in energy and the most prominent are 1.4 at 3.8 eV, 4.8 at 4.8 eV, 5.0 at 8.2 eV and 5.5 at 9.1 eV.", "The mean index rises by 0.0639 from 656 to 486 nm, for an Abbe number of 13.2, which doesn't count, since the crystal absorbs at or near those wavelengths.", "Sunlight (AM1.5G) offers 5.1 mA/cm² above the band gap of 2.59 eV, of which a film 500 nm thick on a mirror, with no reflection at its front, absorbs 2.6. With only the radiative loss of a perfect absorber with that gap, a film's efficiency would be 5.5%. That is as uncertain as the absorption near the edge.", "Without the coupling, by the same functional and shift, absorption would reach 1 per μm at 3.09 eV, which is 0.48 eV above its band gap of 2.61 eV; the spread between polarisations would be 0.42 eV; the index at 589 nm would be 1.83; a film's efficiency would be 3.4%.", "The shift exceeds the unshifted direct gap with the coupling, so the strength of the absorption near the edge is uncertain.", "HSE06's own gap with the coupling is 2.22 eV, where this spectrum takes 2.59."]}, "run_times": {"this_property": ["r²SCAN single point (20 atoms, 24 k-points): 16 s on 4 vCPUs (Intel Xeon).", "HSE06 single point with band energies (20 atoms, 54 k-points, bands at 6 k-points): 26 s on 32 vCPUs (Intel Xeon).", "r²SCAN+SOC single point with band energies (20 atoms, 24 k-points, with a search for the band edges over many further k-points): 5.2 min on 16 vCPUs (Intel Xeon).", "r²SCAN+SOC single point with independent-particle optics (20 atoms, 54 k-points, 3,456-point k-mesh for the optics, 154 empty bands): 28 min on 32 vCPUs (AMD EPYC).", "r²SCAN single point with independent-particle optics (20 atoms, 54 k-points, 3,456-point k-mesh for the optics, 77 empty bands): 7.2 min on 16 vCPUs (Intel Xeon).", "r²SCAN single point with independent-particle optics (20 atoms, 48 k-points, 77 empty bands, k·p interpolation between the k-points): 12 min on 4 vCPUs (Intel Xeon).", "Together these used 19 vCPU-hours."]}}